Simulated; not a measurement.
{"formula": "YCuZnAs2", "space_group": "P3m1", "property": "surface energy and band edges", "of": {"face": "(1 0 -1 3)", "terminations": ["ZnAs, with Y at 0.94 Å beneath it as cut", "CuAs, with Y at 0.70 Å beneath it as cut"]}, "method": {"name": "r²SCAN on a slab, with HSE06 for the band edges that are marked so", "program": "dft", "known_error": "We haven't tested such a face's values against measurement."}, "notes": ["The slab's two sides differ, so its energy and stress are their means, and any pair of numbers is in the order of the terminations.", "The slab is bare and stoichiometric. A learned potential (PET-OMat) chose its cut and starting positions, from which r²SCAN relaxed it, with its middle held. A reconstruction may have been missed."], "caution": "The crystal's structure or ground state is in some doubt; see the notes after the results.", "values": {"mean_surface_energy_J_per_m2": 0.69, "ionisation_energy_eV": null, "electron_affinity_eV": null, "mean_tensile_surface_stress_averaged_over_directions_N_per_m": 0.1, "outer_atoms_move_out_from_slab_middle_A": [{"Zn": -0.29, "As": 0.08}, {"Cu": -0.29, "As": 0.06}]}, "structure": {"cell": {"a": 4.092, "c": 6.717}, "sites": [["Y", "1a", 0, 0, 0], ["Cu", "1b", "1/3", "2/3", 0.3427], ["Zn", "1c", "2/3", "1/3", 0.6059], ["As", "1b", "1/3", "2/3", 0.731], ["As", "1c", "2/3", "1/3", 0.2377]], "relaxed_in": "r²SCAN", "starting_structure": "a calculated one from the Materials Project", "slab": {"atoms": 45, "thickness_A": 17.0, "surface_cell": {"a": 4.09, "b": 12.74, "gamma": 80.8}}}, "ground_state": {"method": "r²SCAN", "program": "dft", "energy_above_hull_meV_per_atom": 9, "magnetic_order": "none"}, "notes_on_the_results": {"notes": ["Once relaxed, the slab seems to have an electric field inside, which tilts its levels from one face to the other. So its levels are unreliable, and aren't given as values.", "The cut breaks 5.8 Cu–As (2.47 to 2.61 Å), 5.8 Zn–As (2.47 to 2.51 Å) and 3.9 Y–As (2.85 to 2.97 Å) bonds per nm², besides 9.7 Cu–Zn (2.95 Å) and 3.9 Y–Cu (3.30 Å) contacts, for the two new faces together.", "The remaining notes are on the crystal's structure and ground state.", "In r²SCAN, a gap as narrow as this crystal's is often half the real one, or less."]}, "run_times": {"this_property": ["The learned potential PET-OMat, first guess at the structure, which DFT may not use (5 atoms): 11 s on 4 vCPUs (AMD EPYC).", "The learned potential PET-OMat, screening and relaxations of candidate slabs, 5 runs (at most 128 atoms): from 26 s (1 face) to 2.9 min (12 faces) on 16 vCPUs (AMD EPYC), summing to 5.5 min.", "r²SCAN single point, 15 runs: from 17 s (30 atoms, 21 k-points, cell with vacuum) to 5.0 min (45 atoms, 70 k-points, cell with vacuum) on 16 vCPUs, summing to 21 min.", "r²SCAN single point, 11 runs: from 5 s (5 atoms, 294 k-points) to 80 s (5 atoms, 2,268 k-points) on 4 vCPUs (AMD EPYC), summing to 5.1 min.", "r²SCAN relaxation in a fixed cell, 7 runs (cell with vacuum): from 22 s (30 atoms, 16 k-points, 5 steps) to 2.3 min (45 atoms, 36 k-points, 2 steps) on 16 vCPUs, summing to 8.4 min.", "r²SCAN single point with band energies, 3 runs (45 atoms, cell with vacuum): from 3.7 min (21 k-points, bands at 24 k-points) to 4.7 min (84 k-points, bands at 21 k-points) on 16 vCPUs (Intel Xeon), summing to 12 min.", "r²SCAN single point with band energies, 2 runs (5 atoms, bands at 1 k-point): 5 s (196 k-points) and 5 s (240 k-points) on 4 vCPUs (AMD EPYC).", "HSE06 single point with band energies (5 atoms, 196 k-points, bands at 5 k-points): 29 s on 16 vCPUs (AMD EPYC).", "HSE06 single point, 3 runs (30 atoms, cell with vacuum): from 1.8 min (9 k-points) to 2.7 min (15 k-points) on 16 vCPUs, summing to 7.2 min.", "Together these used 15 vCPU-hours.", "These runs were for 5 cuts of its faces together."]}}